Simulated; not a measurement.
{"material": "amorphous Ga₀.₇Hf₀.₃O₁.₆₅ on GaN", "family": "amorphous insulators on GaN and silicon carbide", "design": {"channel": "GaN", "host": "Ga", "guest": "Hf", "share": 0.3, "nitrogen": 0}, "what": "one periodic stack of amorphous Ga₀.₇Hf₀.₃O₁.₆₅ and GaN(0001), with two interfaces", "formula": "Ga152Hf14H18N120O85", "method": "Quenched from the melt with the learned potential PET-MAD, and partly relaxed in r²SCAN with the channel's inner planes held. The barriers use this stack's line-up, HSE06 edges for the channel, and dielectric-dependent PBE0 edges for the vibrating glass. The channel is two mirrored halves, whose backs are capped with hydrogen and face each other across a gap.", "check_against_measurements": {"summary": "Barriers for holes were compared with 18 photoemission values from three groups, mostly of simple oxides on GaN. A change of insulator within one group's values was 0.63 eV off, against 1.03 eV for predicting no change, but among the metal oxides alone it was hardly better than predicting no change. Barriers for electrons failed the same check (1.6 eV off, no better than no change), and oxynitrides, the interface's own dipole and the other properties are unchecked.", "properties": {"barrier for holes": {"bar": "missed, with an error in a change of 0.63 eV, where 0.5 was allowed and predicting no change gives 1.03", "least_change_taken_as_resolved": "0.65 eV"}}, "failed": {"barrier for electrons": "an error in a change of 1.63 eV, against a bar of 0.50 and 1.60 for predicting no change"}}, "known_limit": "Against 12 measured cases on GaN and SiC, ten of this method's conduction edges were within about 0.8 eV, as often high as low. MgO's was about 3 eV too low, and that of an oxide of Al and Ti 1.5 eV too high. So a change in the barrier for electrons between insulators was no better than predicting none.", "caveats": ["By our own rule, a cell is partly crystallised if its cations' strongest Bragg peak is over half a perfect crystal's. Glassy ones have 0.15 to 0.4 of it, and some lie between.", "The hybrid's gaps of these glasses can miss those of real films by about 2 eV either way. Silica's is 9.9 eV against a measured 8.9 (Afanas'ev and Stesmans, 2000), and MgO's barriers on GaN are 2.3 eV for holes and 0.1 for electrons, against a measured 1.2 and 2.8 (Supardan and colleagues, 2019)."], "against_photoemission": "This very pair wasn't compared. In the check's Ga₂O₃ on GaN, the insulator's conduction edge over the channel's valence edge is 0.38 eV below one group's measured value, and the barrier for holes is within 0.1 eV of one group's measured value. This design may miss by another amount.", "quench_ps": 13.8, "partly_crystallised": false, "strongest_bragg_peak_of_the_cations": 0.192, "barriers_ev": {"electrons": 0.533, "holes": 1.597}, "r2scan_gap_at_one_k_point_ev": 2.355, "largest_force_left_ev_angstrom": 0.064, "structure_from_learned_potential": {"lattice_angstrom": [[9.567, 5.524, 0.0], [-9.567, 5.524, 0.0], [0.0, 0.0, 46.166]], "sites_fractional": [["Ga", 0.9974, 0.4966, 0.6071], ["Ga", 0.1637, 0.831, 0.6076], ["Ga", 0.9994, 0.0048, 0.6097], ["Ga", 0.166, 0.334, 0.6059], ["Ga", 0.3338, 0.6666, 0.6092], ["Ga", 0.3296, 0.169, 0.6095], ["Ga", 0.4996, 0.5023, 0.6067], ["Ga", 0.6652, 0.832, 0.6066], ["Ga", 0.4978, 0.0011, 0.6078], ["Ga", 0.664, 0.331, 0.6066], ["Ga", 0.8378, 0.6672, 0.6059], ["Ga", 0.832, 0.1607, 0.6094], ["N", 0.1668, 0.6651, 0.5945], ["N", 0.3301, 0.0014, 0.5951], ["N", 0.1652, 0.1663, 0.5938], ["N", 0.3348, 0.5034, 0.5935], ["N", 0.4981, 0.8342, 0.5942], ["N", 0.4957, 0.3328, 0.5941], ["N", 0.6686, 0.6661, 0.5936], ["N", 0.8292, 0.9943, 0.5929], ["N", 0.6638, 0.1638, 0.5937], ["N", 0.8313, 0.496, 0.593], ["N", 0.0015, 0.8352, 0.5935], ["N", 0.9966, 0.331, 0.5936], ["Ga", 0.167, 0.6664, 0.5519], ["Ga", 0.333, 0.0006, 0.5521], ["Ga", 0.1661, 0.1658, 0.5517], ["Ga", 0.3336, 0.501, 0.5514], ["Ga", 0.4998, 0.8336, 0.5517], ["Ga", 0.4988, 0.3327, 0.5516], ["Ga", 0.6673, 0.667, 0.5512], ["Ga", 0.8334, 0.9997, 0.5515], ["Ga", 0.6668, 0.1659, 0.5517], ["Ga", 0.8332, 0.4992, 0.551], ["Ga", 0.0005, 0.8343, 0.5516], ["Ga", 0.9987, 0.3324, 0.5516], ["N", 0.0, 0.5, 0.5376], ["N", 0.1667, 0.8333, 0.5376], ["N", 0.0, 0.0, 0.5376], ["N", 0.1667, 0.3333, 0.5376], ["N", 0.3333, 0.6667, 0.5376], ["N", 0.3333, 0.1667, 0.5376], ["N", 0.5, 0.5, 0.5376], ["N", 0.6667, 0.8333, 0.5376], ["N", 0.5, 0.0, 0.5376], ["N", 0.6667, 0.3333, 0.5376], ["N", 0.8333, 0.6667, 0.5376], ["N", 0.8333, 0.1667, 0.5376], ["Ga", 0.0, 0.5, 0.4952], ["Ga", 0.1667, 0.8333, 0.4952], ["Ga", 0.0, 0.0, 0.4952], ["Ga", 0.1667, 0.3333, 0.4952], ["Ga", 0.3333, 0.6667, 0.4952], ["Ga", 0.3333, 0.1667, 0.4952], ["Ga", 0.5, 0.5, 0.4952], ["Ga", 0.6667, 0.8333, 0.4952], ["Ga", 0.5, 0.0, 0.4952], ["Ga", 0.6667, 0.3333, 0.4952], ["Ga", 0.8333, 0.6667, 0.4952], ["Ga", 0.8333, 0.1667, 0.4952], ["N", 0.1667, 0.6667, 0.4814], ["N", 0.3333, 1.0, 0.4814], ["N", 0.1667, 0.1667, 0.4814], ["N", 0.3333, 0.5, 0.4814], ["N", 0.5, 0.8333, 0.4814], ["N", 0.5, 0.3333, 0.4814], ["N", 0.6667, 0.6667, 0.4814], ["N", 0.8333, 1.0, 0.4814], ["N", 0.6667, 0.1667, 0.4814], ["N", 0.8333, 0.5, 0.4814], ["N", 0.0, 0.8333, 0.4814], ["N", 1.0, 0.3333, 0.4814], ["Ga", 0.1667, 0.6667, 0.439], ["Ga", 0.3333, 1.0, 0.439], ["Ga", 0.1667, 0.1667, 0.439], ["Ga", 0.3333, 0.5, 0.439], ["Ga", 0.5, 0.8333, 0.439], ["Ga", 0.5, 0.3333, 0.439], ["Ga", 0.6667, 0.6667, 0.439], ["Ga", 0.8333, 1.0, 0.439], ["Ga", 0.6667, 0.1667, 0.439], ["Ga", 0.8333, 0.5, 0.439], ["Ga", 0.0, 0.8333, 0.439], ["Ga", 1.0, 0.3333, 0.439], ["N", 0.0, 0.5, 0.4251], ["N", 0.1667, 0.8333, 0.4251], ["N", 0.0, 0.0, 0.4251], ["N", 0.1667, 0.3333, 0.4251], ["N", 0.3333, 0.6667, 0.4251], ["N", 0.3333, 0.1667, 0.4251], ["N", 0.5, 0.5, 0.4251], ["N", 0.6667, 0.8333, 0.4251], ["N", 0.5, 0.0, 0.4251], ["N", 0.6667, 0.3333, 0.4251], ["N", 0.8333, 0.6667, 0.4251], ["N", 0.8333, 0.1667, 0.4251], ["Ga", 0.0, 0.5, 0.3827], ["Ga", 0.1667, 0.8333, 0.3827], ["Ga", 0.0, 0.0, 0.3827], ["Ga", 0.1667, 0.3333, 0.3827], ["Ga", 0.3333, 0.6667, 0.3827], ["Ga", 0.3333, 0.1667, 0.3827], ["Ga", 0.5, 0.5, 0.3827], ["Ga", 0.6667, 0.8333, 0.3827], ["Ga", 0.5, 0.0, 0.3827], ["Ga", 0.6667, 0.3333, 0.3827], ["Ga", 0.8333, 0.6667, 0.3827], ["Ga", 0.8333, 0.1667, 0.3827], ["N", 0.1667, 0.6667, 0.3689], ["N", 0.3333, 1.0, 0.3689], ["N", 0.1667, 0.1667, 0.3689], ["N", 0.3333, 0.5, 0.3689], ["N", 0.5, 0.8333, 0.3689], ["N", 0.5, 0.3333, 0.3689], ["N", 0.6667, 0.6667, 0.3689], ["N", 0.8333, 1.0, 0.3689], ["N", 0.6667, 0.1667, 0.3689], ["N", 0.8333, 0.5, 0.3689], ["N", 0.0, 0.8333, 0.3689], ["N", 1.0, 0.3333, 0.3689], ["H", 0.3333, 1.0, 0.3468], ["H", 0.1667, 0.1667, 0.3468], ["H", 0.3333, 0.5, 0.3468], ["H", 0.5, 0.8333, 0.3468], ["H", 0.6667, 0.6667, 0.3468], ["H", 0.6667, 0.1667, 0.3468], ["H", 0.8333, 0.5, 0.3468], ["H", 0.0, 0.8333, 0.3468], ["H", 1.0, 0.3333, 0.3468], ["Ga", 0.9983, 0.5016, 0.9994], ["Ga", 0.1613, 0.8307, 0.9989], ["Ga", 0.9903, 0.9954, 0.0004], ["Ga", 0.166, 0.3337, 0.0014], ["Ga", 0.3317, 0.668, 0.9996], ["Ga", 0.3272, 0.1613, 0.0008], ["Ga", 0.498, 0.4988, 0.0011], ["Ga", 0.661, 0.8339, 0.0008], ["Ga", 0.5012, 0.9992, 0.9963], ["Ga", 0.6704, 0.3316, 0.001], ["Ga", 0.8276, 0.6656, 0.9989], ["Ga", 0.8376, 0.1696, 0.9991], ["N", 0.1637, 0.6672, 0.0134], ["N", 0.3318, 0.9965, 0.0125], ["N", 0.1614, 0.1627, 0.0138], ["N", 0.3328, 0.4998, 0.0146], ["N", 0.4958, 0.835, 0.0138], ["N", 0.4984, 0.3292, 0.013], ["N", 0.6629, 0.6654, 0.0139], ["N", 0.8299, 0.0018, 0.0144], ["N", 0.6677, 0.1639, 0.013], ["N", 0.831, 0.5015, 0.014], ["N", 0.9952, 0.8311, 0.0138], ["N", 0.0011, 0.3372, 0.0142], ["Ga", 0.1663, 0.6668, 0.0557], ["Ga", 0.3336, 0.9987, 0.0553], ["Ga", 0.1658, 0.1659, 0.0562], ["Ga", 0.3335, 0.5005, 0.0564], ["Ga", 0.4993, 0.834, 0.0558], ["Ga", 0.5, 0.3328, 0.056], ["Ga", 0.6668, 0.6668, 0.0561], ["Ga", 0.8331, 0.0007, 0.0563], ["Ga", 0.6666, 0.1652, 0.0555], ["Ga", 0.8335, 0.5008, 0.0561], ["Ga", 0.9995, 0.8328, 0.0559], ["Ga", 0.9998, 0.334, 0.0562], ["N", 0.0, 0.5, 0.0701], ["N", 0.1667, 0.8333, 0.0701], ["N", 0.0, 0.0, 0.0701], ["N", 0.1667, 0.3333, 0.0701], ["N", 0.3333, 0.6667, 0.0701], ["N", 0.3333, 0.1667, 0.0701], ["N", 0.5, 0.5, 0.0701], ["N", 0.6667, 0.8333, 0.0701], ["N", 0.5, 0.0, 0.0701], ["N", 0.6667, 0.3333, 0.0701], ["N", 0.8333, 0.6667, 0.0701], ["N", 0.8333, 0.1667, 0.0701], ["Ga", 0.0, 0.5, 0.1125], ["Ga", 0.1667, 0.8333, 0.1125], ["Ga", 0.0, 0.0, 0.1125], ["Ga", 0.1667, 0.3333, 0.1125], ["Ga", 0.3333, 0.6667, 0.1125], ["Ga", 0.3333, 0.1667, 0.1125], ["Ga", 0.5, 0.5, 0.1125], ["Ga", 0.6667, 0.8333, 0.1125], ["Ga", 0.5, 0.0, 0.1125], ["Ga", 0.6667, 0.3333, 0.1125], ["Ga", 0.8333, 0.6667, 0.1125], ["Ga", 0.8333, 0.1667, 0.1125], ["N", 0.1667, 0.6667, 0.1264], ["N", 0.3333, 1.0, 0.1264], ["N", 0.1667, 0.1667, 0.1264], ["N", 0.3333, 0.5, 0.1264], ["N", 0.5, 0.8333, 0.1264], ["N", 0.5, 0.3333, 0.1264], ["N", 0.6667, 0.6667, 0.1264], ["N", 0.8333, 1.0, 0.1264], ["N", 0.6667, 0.1667, 0.1264], ["N", 0.8333, 0.5, 0.1264], ["N", 0.0, 0.8333, 0.1264], ["N", 1.0, 0.3333, 0.1264], ["Ga", 0.1667, 0.6667, 0.1688], ["Ga", 0.3333, 1.0, 0.1688], ["Ga", 0.1667, 0.1667, 0.1688], ["Ga", 0.3333, 0.5, 0.1688], ["Ga", 0.5, 0.8333, 0.1688], ["Ga", 0.5, 0.3333, 0.1688], ["Ga", 0.6667, 0.6667, 0.1688], ["Ga", 0.8333, 1.0, 0.1688], ["Ga", 0.6667, 0.1667, 0.1688], ["Ga", 0.8333, 0.5, 0.1688], ["Ga", 0.0, 0.8333, 0.1688], ["Ga", 1.0, 0.3333, 0.1688], ["N", 0.0, 0.5, 0.1826], ["N", 0.1667, 0.8333, 0.1826], ["N", 0.0, 0.0, 0.1826], ["N", 0.1667, 0.3333, 0.1826], ["N", 0.3333, 0.6667, 0.1826], ["N", 0.3333, 0.1667, 0.1826], ["N", 0.5, 0.5, 0.1826], ["N", 0.6667, 0.8333, 0.1826], ["N", 0.5, 0.0, 0.1826], ["N", 0.6667, 0.3333, 0.1826], ["N", 0.8333, 0.6667, 0.1826], ["N", 0.8333, 0.1667, 0.1826], ["Ga", 0.0, 0.5, 0.225], ["Ga", 0.1667, 0.8333, 0.225], ["Ga", 0.0, 0.0, 0.225], ["Ga", 0.1667, 0.3333, 0.225], ["Ga", 0.3333, 0.6667, 0.225], ["Ga", 0.3333, 0.1667, 0.225], ["Ga", 0.5, 0.5, 0.225], ["Ga", 0.6667, 0.8333, 0.225], ["Ga", 0.5, 0.0, 0.225], ["Ga", 0.6667, 0.3333, 0.225], ["Ga", 0.8333, 0.6667, 0.225], ["Ga", 0.8333, 0.1667, 0.225], ["N", 0.1667, 0.6667, 0.2389], ["N", 0.3333, 1.0, 0.2389], ["N", 0.1667, 0.1667, 0.2389], ["N", 0.3333, 0.5, 0.2389], ["N", 0.5, 0.8333, 0.2389], ["N", 0.5, 0.3333, 0.2389], ["N", 0.6667, 0.6667, 0.2389], ["N", 0.8333, 1.0, 0.2389], ["N", 0.6667, 0.1667, 0.2389], ["N", 0.8333, 0.5, 0.2389], ["N", 0.0, 0.8333, 0.2389], ["N", 1.0, 0.3333, 0.2389], ["H", 0.3333, 1.0, 0.261], ["H", 0.1667, 0.1667, 0.261], ["H", 0.3333, 0.5, 0.261], ["H", 0.5, 0.8333, 0.261], ["H", 0.6667, 0.6667, 0.261], ["H", 0.6667, 0.1667, 0.261], ["H", 0.8333, 0.5, 0.261], ["H", 0.0, 0.8333, 0.261], ["H", 1.0, 0.3333, 0.261], ["O", 0.2739, 0.9653, 0.696], ["O", 0.9897, 0.9315, 0.6486], ["Ga", 0.9905, 0.6932, 0.797], ["O", 0.9742, 0.2083, 0.8643], ["Ga", 0.0299, 0.2342, 0.9369], ["Ga", 0.5751, 0.06, 0.9222], ["O", 0.5008, 0.0101, 0.9571], ["O", 0.506, 0.7319, 0.8539], ["O", 0.5113, 0.8529, 0.6933], ["O", 0.0389, 0.3216, 0.6961], ["Ga", 0.4784, 0.4879, 0.7267], ["Ga", 0.1633, 0.5229, 0.8957], ["O", 0.6111, 0.9686, 0.749], ["Ga", 0.3909, 0.0697, 0.8824], ["Hf", 0.0006, 0.6419, 0.673], ["O", 0.8043, 0.6508, 0.8023], ["Ga", 0.7085, 0.1448, 0.7369], ["Hf", 0.9764, 0.6629, 0.9327], ["O", 0.8363, 0.8455, 0.8535], ["Ga", 0.3352, 0.5069, 0.9475], ["O", 0.8931, 0.2066, 0.7447], ["Hf", 0.5286, 0.694, 0.6757], ["Ga", 0.34, 0.9194, 0.7847], ["O", 0.987, 0.6821, 0.8403], ["Hf", 0.4963, 0.5501, 0.8824], ["Hf", 0.9942, 0.1013, 0.7268], ["O", 0.0273, 0.5474, 0.7856], ["O", 0.4872, 0.0176, 0.649], ["O", 0.5124, 0.5942, 0.7984], ["Ga", 0.1569, 0.8979, 0.7304], ["Ga", 0.2478, 0.2934, 0.6709], ["O", 0.0228, 0.3744, 0.9148], ["O", 0.8364, 0.8785, 0.74], ["O", 0.2919, 0.1692, 0.6497], ["O", 0.7083, 0.6856, 0.6899], ["O", 0.5239, 0.4157, 0.9049], ["O", 0.1268, 0.133, 0.6923], ["Hf", 0.1002, 0.2427, 0.8294], ["Ga", 0.8491, 0.3456, 0.9362], ["O", 0.1927, 0.4263, 0.8055], ["O", 0.1647, 0.8164, 0.6486], ["O", 0.3719, 0.7014, 0.649], ["Ga", 0.2718, 0.1977, 0.7648], ["O", 0.7932, 0.2126, 0.6475], ["Ga", 0.1867, 0.4935, 0.7044], ["O", 0.3864, 0.1562, 0.848], ["O", 0.5417, 0.3911, 0.702], ["O", 0.5228, 0.6733, 0.7231], ["O", 0.0071, 0.8019, 0.7006], ["O", 0.6801, 0.8421, 0.6472], ["O", 0.6903, 0.0092, 0.8531], ["O", 0.1134, 0.6641, 0.9008], ["O", 0.6373, 0.7205, 0.9029], ["O", 0.6281, 0.3282, 0.6466], ["O", 0.1632, 0.5149, 0.7429], ["Hf", 0.1438, 0.0006, 0.9364], ["Ga", 0.7954, 0.1879, 0.8711], ["Ga", 0.4155, 0.3137, 0.8281], ["O", 0.5084, 0.0432, 0.8081], ["Hf", 0.3492, 0.8482, 0.6751], ["O", 0.3209, 0.1576, 0.9593], ["Hf", 0.039, 0.3511, 0.7727], ["O", 0.3244, 0.5159, 0.907], ["Ga", 0.1191, 0.6475, 0.7524], ["O", 0.6595, 0.2145, 0.7046], ["O", 0.4824, 0.9648, 0.8872], ["O", 0.8277, 0.5117, 0.6982], ["O", 0.9548, 0.1979, 0.8027], ["O", 0.1776, 0.6553, 0.6937], ["O", 0.996, 0.7241, 0.7522], ["Ga", 0.1405, 0.7116, 0.8613], ["O", 0.0986, 0.068, 0.8497], ["O", 0.3807, 0.1022, 0.7692], ["Ga", 0.6639, 0.8645, 0.7285], ["O", 0.1608, 0.8823, 0.8008], ["O", 0.6954, 0.5534, 0.7455], ["O", 0.2319, 0.0039, 0.901], ["O", 0.4286, 0.3727, 0.7574], ["Ga", 0.2105, 0.0092, 0.8316], ["O", 0.1801, 0.3727, 0.6453], ["Hf", 0.6697, 0.5083, 0.6686], ["O", 0.6648, 0.5336, 0.8609], ["Hf", 0.503, 0.3112, 0.942], ["O", 0.4765, 0.4713, 0.9603], ["O", 0.1288, 0.8276, 0.9589], ["O", 0.5205, 0.5319, 0.6473], ["Hf", 0.7935, 0.8281, 0.935], ["O", 0.8502, 0.6305, 0.6451], ["O", 0.8208, 0.6756, 0.9584], ["Ga", 0.6882, 0.3998, 0.8832], ["O", 0.1825, 0.3392, 0.9612], ["O", 0.0035, 0.488, 0.6478], ["O", 0.5699, 0.3638, 0.8056], ["O", 0.2672, 0.8284, 0.7493], ["O", 0.5236, 0.1977, 0.9092], ["O", 0.2801, 0.8933, 0.8516], ["Ga", 0.6997, 0.8605, 0.8719], ["O", 0.9546, 0.1344, 0.6393], ["Ga", 0.6277, 0.5343, 0.7842], ["Ga", 0.8155, 0.6805, 0.8425], ["Hf", 0.3655, 0.5977, 0.8204], ["O", 0.7556, 0.1813, 0.9111], ["O", 0.1293, 0.0357, 0.7451], ["O", 0.8193, 0.4779, 0.9126], ["Hf", 0.4835, 0.9136, 0.8428], ["O", 0.7268, 0.2974, 0.8582], ["O", 0.3682, 0.7753, 0.8084], ["O", 0.9692, 0.8281, 0.915], ["O", 0.8255, 0.9751, 0.9022], ["Ga", 0.1559, 0.9974, 0.6707], ["O", 0.3266, 0.6524, 0.9608], ["O", 0.3388, 0.4639, 0.6948], ["O", 0.2046, 0.5821, 0.8569], ["O", 0.6697, 0.8416, 0.9619], ["O", 0.817, 0.0133, 0.6987], ["O", 0.1387, 0.2609, 0.7537], ["Ga", 0.6797, 0.3833, 0.725], ["O", 0.0985, 0.1447, 0.9142], ["O", 0.9708, 0.5109, 0.96], ["O", 0.6723, 0.3274, 0.9603], ["O", 0.3638, 0.4272, 0.8478], ["O", 0.8789, 0.2119, 0.9599], ["O", 0.9728, 0.9894, 0.9602], ["Ga", 0.9902, 0.0516, 0.8814], ["Ga", 0.8542, 0.9747, 0.6627], ["Ga", 0.8431, 0.7216, 0.7263], ["O", 0.2473, 0.1977, 0.8066], ["Ga", 0.6342, 0.1812, 0.6656], ["O", 0.6884, 0.284, 0.7581], ["Ga", 0.5521, 0.2067, 0.7868], ["Ga", 0.9847, 0.3077, 0.6586]]}, "structure_after_r2scan": {"lattice_angstrom": [[9.567, 5.524, 0.0], [-9.567, 5.524, 0.0], [0.0, 0.0, 46.166]], "sites_fractional": [["Ga", 1.0, 0.4982, 0.6072], ["Ga", 0.1664, 0.8328, 0.6078], ["Ga", 0.0007, 0.0052, 0.6098], ["Ga", 0.1689, 0.3351, 0.6062], ["Ga", 0.3364, 0.6683, 0.6094], ["Ga", 0.3308, 0.169, 0.6098], ["Ga", 0.5024, 0.5036, 0.6071], ["Ga", 0.6681, 0.8341, 0.6066], ["Ga", 0.5008, 0.0028, 0.608], ["Ga", 0.6658, 0.3319, 0.6068], ["Ga", 0.8406, 0.6684, 0.6062], ["Ga", 0.835, 0.163, 0.6096], ["N", 0.1693, 0.6669, 0.5947], ["N", 0.3329, 0.0026, 0.5953], ["N", 0.1668, 0.1669, 0.5939], ["N", 0.3375, 0.5049, 0.5938], ["N", 0.5005, 0.8357, 0.5944], ["N", 0.4971, 0.3335, 0.5944], ["N", 0.6714, 0.6677, 0.5938], ["N", 0.8319, 0.9966, 0.593], ["N", 0.6661, 0.1654, 0.5938], ["N", 0.8334, 0.497, 0.5931], ["N", 0.0037, 0.8361, 0.5936], ["N", 0.9998, 0.3326, 0.5937], ["Ga", 0.1674, 0.6668, 0.552], ["Ga", 0.3333, 0.0008, 0.5522], ["Ga", 0.1663, 0.1659, 0.5518], ["Ga", 0.334, 0.5012, 0.5515], ["Ga", 0.5, 0.8338, 0.5518], ["Ga", 0.4989, 0.3329, 0.5518], ["Ga", 0.6676, 0.6672, 0.5514], ["Ga", 0.8337, 1.0, 0.5515], ["Ga", 0.6669, 0.1662, 0.5517], ["Ga", 0.8334, 0.4993, 0.5512], ["Ga", 0.0008, 0.8344, 0.5516], ["Ga", 0.9992, 0.3326, 0.5517], ["N", 0.0, 0.5, 0.5376], ["N", 0.1667, 0.8333, 0.5376], ["N", 0.0, 0.0, 0.5376], ["N", 0.1667, 0.3333, 0.5376], ["N", 0.3333, 0.6667, 0.5376], ["N", 0.3333, 0.1667, 0.5376], ["N", 0.5, 0.5, 0.5376], ["N", 0.6667, 0.8333, 0.5376], ["N", 0.5, 0.0, 0.5376], ["N", 0.6667, 0.3333, 0.5376], ["N", 0.8333, 0.6667, 0.5376], ["N", 0.8333, 0.1667, 0.5376], ["Ga", 0.0, 0.5, 0.4952], ["Ga", 0.1667, 0.8333, 0.4952], ["Ga", 0.0, 0.0, 0.4952], ["Ga", 0.1667, 0.3333, 0.4952], ["Ga", 0.3333, 0.6667, 0.4952], ["Ga", 0.3333, 0.1667, 0.4952], ["Ga", 0.5, 0.5, 0.4952], ["Ga", 0.6667, 0.8333, 0.4952], ["Ga", 0.5, 0.0, 0.4952], ["Ga", 0.6667, 0.3333, 0.4952], ["Ga", 0.8333, 0.6667, 0.4952], ["Ga", 0.8333, 0.1667, 0.4952], ["N", 0.1667, 0.6667, 0.4814], ["N", 0.3333, 1.0, 0.4814], ["N", 0.1667, 0.1667, 0.4814], ["N", 0.3333, 0.5, 0.4814], ["N", 0.5, 0.8333, 0.4814], ["N", 0.5, 0.3333, 0.4814], ["N", 0.6667, 0.6667, 0.4814], ["N", 0.8333, 1.0, 0.4814], ["N", 0.6667, 0.1667, 0.4814], ["N", 0.8333, 0.5, 0.4814], ["N", 0.0, 0.8333, 0.4814], ["N", 1.0, 0.3333, 0.4814], ["Ga", 0.1667, 0.6667, 0.439], ["Ga", 0.3333, 1.0, 0.439], ["Ga", 0.1667, 0.1667, 0.439], ["Ga", 0.3333, 0.5, 0.439], ["Ga", 0.5, 0.8333, 0.439], ["Ga", 0.5, 0.3333, 0.439], ["Ga", 0.6667, 0.6667, 0.439], ["Ga", 0.8333, 1.0, 0.439], ["Ga", 0.6667, 0.1667, 0.439], ["Ga", 0.8333, 0.5, 0.439], ["Ga", 0.0, 0.8333, 0.439], ["Ga", 1.0, 0.3333, 0.439], ["N", 0.0, 0.5, 0.4251], ["N", 0.1667, 0.8333, 0.4251], ["N", 0.0, 0.0, 0.4251], ["N", 0.1667, 0.3333, 0.4251], ["N", 0.3333, 0.6667, 0.4251], ["N", 0.3333, 0.1667, 0.4251], ["N", 0.5, 0.5, 0.4251], ["N", 0.6667, 0.8333, 0.4251], ["N", 0.5, 0.0, 0.4251], ["N", 0.6667, 0.3333, 0.4251], ["N", 0.8333, 0.6667, 0.4251], ["N", 0.8333, 0.1667, 0.4251], ["Ga", 0.0, 0.5, 0.3827], ["Ga", 0.1667, 0.8333, 0.3827], ["Ga", 0.0, 0.0, 0.3827], ["Ga", 0.1667, 0.3333, 0.3827], ["Ga", 0.3333, 0.6667, 0.3827], ["Ga", 0.3333, 0.1667, 0.3827], ["Ga", 0.5, 0.5, 0.3827], ["Ga", 0.6667, 0.8333, 0.3827], ["Ga", 0.5, 0.0, 0.3827], ["Ga", 0.6667, 0.3333, 0.3827], ["Ga", 0.8333, 0.6667, 0.3827], ["Ga", 0.8333, 0.1667, 0.3827], ["N", 0.1667, 0.6667, 0.3689], ["N", 0.3333, 1.0, 0.3689], ["N", 0.1667, 0.1667, 0.3689], ["N", 0.3333, 0.5, 0.3689], ["N", 0.5, 0.8333, 0.3689], ["N", 0.5, 0.3333, 0.3689], ["N", 0.6667, 0.6667, 0.3689], ["N", 0.8333, 1.0, 0.3689], ["N", 0.6667, 0.1667, 0.3689], ["N", 0.8333, 0.5, 0.3689], ["N", 0.0, 0.8333, 0.3689], ["N", 1.0, 0.3333, 0.3689], ["H", 0.3333, 1.0, 0.3468], ["H", 0.1667, 0.1667, 0.3468], ["H", 0.3333, 0.5, 0.3468], ["H", 0.5, 0.8333, 0.3468], ["H", 0.6667, 0.6667, 0.3468], ["H", 0.6667, 0.1667, 0.3468], ["H", 0.8333, 0.5, 0.3468], ["H", 0.0, 0.8333, 0.3468], ["H", 1.0, 0.3333, 0.3468], ["Ga", 0.0003, 0.5024, 0.9999], ["Ga", 0.1644, 0.8325, 0.9993], ["Ga", 0.9934, 0.9968, 0.0005], ["Ga", 0.1674, 0.334, 0.0015], ["Ga", 0.3332, 0.6686, 0.9996], ["Ga", 0.3299, 0.1629, 0.0007], ["Ga", 0.5002, 0.4997, 0.001], ["Ga", 0.6629, 0.8342, 0.0011], ["Ga", 0.5036, 0.9998, 0.997], ["Ga", 0.6724, 0.3325, 0.0011], ["Ga", 0.8302, 0.6665, 0.9993], ["Ga", 0.8393, 0.1702, 0.9991], ["N", 0.1659, 0.6684, 0.0135], ["N", 0.3343, 0.9983, 0.0127], ["N", 0.164, 0.1638, 0.0138], ["N", 0.3347, 0.5001, 0.0144], ["N", 0.4973, 0.8345, 0.0141], ["N", 0.5006, 0.3305, 0.013], ["N", 0.665, 0.6657, 0.014], ["N", 0.8322, 0.0027, 0.0143], ["N", 0.6702, 0.1652, 0.0132], ["N", 0.8331, 0.5022, 0.0141], ["N", 0.9976, 0.8324, 0.0139], ["N", 0.0028, 0.3378, 0.0142], ["Ga", 0.1666, 0.667, 0.0558], ["Ga", 0.3339, 0.999, 0.0554], ["Ga", 0.1661, 0.166, 0.0563], ["Ga", 0.3336, 0.5006, 0.0564], ["Ga", 0.4993, 0.8339, 0.0559], ["Ga", 0.5002, 0.333, 0.0561], ["Ga", 0.6669, 0.6667, 0.0562], ["Ga", 0.8333, 0.0009, 0.0563], ["Ga", 0.667, 0.1654, 0.0557], ["Ga", 0.8336, 0.5009, 0.0562], ["Ga", 0.9997, 0.833, 0.056], ["Ga", 0.0, 0.334, 0.0563], ["N", 0.0, 0.5, 0.0701], ["N", 0.1667, 0.8333, 0.0701], ["N", 0.0, 0.0, 0.0701], ["N", 0.1667, 0.3333, 0.0701], ["N", 0.3333, 0.6667, 0.0701], ["N", 0.3333, 0.1667, 0.0701], ["N", 0.5, 0.5, 0.0701], ["N", 0.6667, 0.8333, 0.0701], ["N", 0.5, 0.0, 0.0701], ["N", 0.6667, 0.3333, 0.0701], ["N", 0.8333, 0.6667, 0.0701], ["N", 0.8333, 0.1667, 0.0701], ["Ga", 0.0, 0.5, 0.1125], ["Ga", 0.1667, 0.8333, 0.1125], ["Ga", 0.0, 0.0, 0.1125], ["Ga", 0.1667, 0.3333, 0.1125], ["Ga", 0.3333, 0.6667, 0.1125], ["Ga", 0.3333, 0.1667, 0.1125], ["Ga", 0.5, 0.5, 0.1125], ["Ga", 0.6667, 0.8333, 0.1125], ["Ga", 0.5, 0.0, 0.1125], ["Ga", 0.6667, 0.3333, 0.1125], ["Ga", 0.8333, 0.6667, 0.1125], ["Ga", 0.8333, 0.1667, 0.1125], ["N", 0.1667, 0.6667, 0.1264], ["N", 0.3333, 1.0, 0.1264], ["N", 0.1667, 0.1667, 0.1264], ["N", 0.3333, 0.5, 0.1264], ["N", 0.5, 0.8333, 0.1264], ["N", 0.5, 0.3333, 0.1264], ["N", 0.6667, 0.6667, 0.1264], ["N", 0.8333, 1.0, 0.1264], ["N", 0.6667, 0.1667, 0.1264], ["N", 0.8333, 0.5, 0.1264], ["N", 0.0, 0.8333, 0.1264], ["N", 1.0, 0.3333, 0.1264], ["Ga", 0.1667, 0.6667, 0.1688], ["Ga", 0.3333, 1.0, 0.1688], ["Ga", 0.1667, 0.1667, 0.1688], ["Ga", 0.3333, 0.5, 0.1688], ["Ga", 0.5, 0.8333, 0.1688], ["Ga", 0.5, 0.3333, 0.1688], ["Ga", 0.6667, 0.6667, 0.1688], ["Ga", 0.8333, 1.0, 0.1688], ["Ga", 0.6667, 0.1667, 0.1688], ["Ga", 0.8333, 0.5, 0.1688], ["Ga", 0.0, 0.8333, 0.1688], ["Ga", 1.0, 0.3333, 0.1688], ["N", 0.0, 0.5, 0.1826], ["N", 0.1667, 0.8333, 0.1826], ["N", 0.0, 0.0, 0.1826], ["N", 0.1667, 0.3333, 0.1826], ["N", 0.3333, 0.6667, 0.1826], ["N", 0.3333, 0.1667, 0.1826], ["N", 0.5, 0.5, 0.1826], ["N", 0.6667, 0.8333, 0.1826], ["N", 0.5, 0.0, 0.1826], ["N", 0.6667, 0.3333, 0.1826], ["N", 0.8333, 0.6667, 0.1826], ["N", 0.8333, 0.1667, 0.1826], ["Ga", 0.0, 0.5, 0.225], ["Ga", 0.1667, 0.8333, 0.225], ["Ga", 0.0, 0.0, 0.225], ["Ga", 0.1667, 0.3333, 0.225], ["Ga", 0.3333, 0.6667, 0.225], ["Ga", 0.3333, 0.1667, 0.225], ["Ga", 0.5, 0.5, 0.225], ["Ga", 0.6667, 0.8333, 0.225], ["Ga", 0.5, 0.0, 0.225], ["Ga", 0.6667, 0.3333, 0.225], ["Ga", 0.8333, 0.6667, 0.225], ["Ga", 0.8333, 0.1667, 0.225], ["N", 0.1667, 0.6667, 0.2389], ["N", 0.3333, 1.0, 0.2389], ["N", 0.1667, 0.1667, 0.2389], ["N", 0.3333, 0.5, 0.2389], ["N", 0.5, 0.8333, 0.2389], ["N", 0.5, 0.3333, 0.2389], ["N", 0.6667, 0.6667, 0.2389], ["N", 0.8333, 1.0, 0.2389], ["N", 0.6667, 0.1667, 0.2389], ["N", 0.8333, 0.5, 0.2389], ["N", 0.0, 0.8333, 0.2389], ["N", 1.0, 0.3333, 0.2389], ["H", 0.3333, 1.0, 0.261], ["H", 0.1667, 0.1667, 0.261], ["H", 0.3333, 0.5, 0.261], ["H", 0.5, 0.8333, 0.261], ["H", 0.6667, 0.6667, 0.261], ["H", 0.6667, 0.1667, 0.261], ["H", 0.8333, 0.5, 0.261], ["H", 0.0, 0.8333, 0.261], ["H", 1.0, 0.3333, 0.261], ["O", 0.2834, 0.9682, 0.6968], ["O", 0.9914, 0.9323, 0.6486], ["Ga", 0.0061, 0.7, 0.7979], ["O", 0.9828, 0.2119, 0.8648], ["Ga", 0.0319, 0.2295, 0.9368], ["Ga", 0.5771, 0.0589, 0.923], ["O", 0.5085, 0.0026, 0.958], ["O", 0.5181, 0.7357, 0.8543], ["O", 0.5187, 0.8554, 0.6938], ["O", 0.0408, 0.325, 0.6963], ["Ga", 0.4771, 0.485, 0.7264], ["Ga", 0.17, 0.5226, 0.896], ["O", 0.6197, 0.9714, 0.7491], ["Ga", 0.3908, 0.0631, 0.8828], ["Hf", 0.0094, 0.6453, 0.6731], ["O", 0.822, 0.6655, 0.8028], ["Ga", 0.7188, 0.1474, 0.7366], ["Hf", 0.9855, 0.6664, 0.9332], ["O", 0.8521, 0.8614, 0.8558], ["Ga", 0.3361, 0.5047, 0.9477], ["O", 0.9019, 0.2054, 0.7458], ["Hf", 0.5363, 0.6974, 0.6754], ["Ga", 0.3548, 0.9244, 0.7852], ["O", 0.0007, 0.692, 0.8414], ["Hf", 0.5059, 0.5541, 0.8829], ["Hf", 0.9991, 0.0972, 0.7283], ["O", 0.0414, 0.5552, 0.7864], ["O", 0.4947, 0.021, 0.6494], ["O", 0.5284, 0.6016, 0.7982], ["Ga", 0.169, 0.9009, 0.7311], ["Ga", 0.2464, 0.287, 0.6714], ["O", 0.0285, 0.3739, 0.915], ["O", 0.844, 0.8783, 0.7407], ["O", 0.2916, 0.1651, 0.6501], ["O", 0.7169, 0.6925, 0.6893], ["O", 0.5421, 0.4181, 0.9034], ["O", 0.1256, 0.128, 0.6928], ["Hf", 0.1159, 0.2526, 0.8309], ["Ga", 0.8563, 0.3482, 0.9363], ["O", 0.2073, 0.433, 0.8053], ["O", 0.171, 0.8224, 0.6491], ["O", 0.3766, 0.7039, 0.6492], ["Ga", 0.2824, 0.2004, 0.7653], ["O", 0.7995, 0.2249, 0.6469], ["Ga", 0.1912, 0.494, 0.7044], ["O", 0.398, 0.1612, 0.8489], ["O", 0.5539, 0.3978, 0.703], ["O", 0.5298, 0.6725, 0.7229], ["O", 0.0175, 0.8095, 0.7003], ["O", 0.6842, 0.8468, 0.6472], ["O", 0.7005, 0.0163, 0.8542], ["O", 0.1225, 0.6653, 0.9014], ["O", 0.6447, 0.724, 0.9036], ["O", 0.6302, 0.3318, 0.6469], ["O", 0.1721, 0.5162, 0.7431], ["Hf", 0.1512, 0.0036, 0.936], ["Ga", 0.806, 0.1953, 0.8721], ["Ga", 0.4295, 0.3182, 0.8285], ["O", 0.5228, 0.0498, 0.8089], ["Hf", 0.3587, 0.8529, 0.6758], ["O", 0.3259, 0.1592, 0.9592], ["Hf", 0.0512, 0.3527, 0.7733], ["O", 0.332, 0.5137, 0.9071], ["Ga", 0.1331, 0.6516, 0.753], ["O", 0.6714, 0.2208, 0.7047], ["O", 0.4897, 0.9639, 0.8876], ["O", 0.8385, 0.5196, 0.6989], ["O", 0.9713, 0.2039, 0.8039], ["O", 0.1856, 0.6588, 0.6943], ["O", 0.0109, 0.7293, 0.7518], ["Ga", 0.1535, 0.7172, 0.8622], ["O", 0.112, 0.0757, 0.8497], ["O", 0.3939, 0.1074, 0.7702], ["Ga", 0.6696, 0.8642, 0.7288], ["O", 0.1742, 0.8876, 0.8011], ["O", 0.713, 0.5579, 0.7466], ["O", 0.2263, 0.9924, 0.8998], ["O", 0.4367, 0.375, 0.7576], ["Ga", 0.2236, 0.0178, 0.8313], ["O", 0.1839, 0.3705, 0.6457], ["Hf", 0.6778, 0.5132, 0.6691], ["O", 0.6817, 0.5512, 0.8604], ["Hf", 0.5097, 0.3137, 0.9415], ["O", 0.4795, 0.4719, 0.9599], ["O", 0.1366, 0.832, 0.9592], ["O", 0.528, 0.5359, 0.6475], ["Hf", 0.8001, 0.8301, 0.9359], ["O", 0.8577, 0.6319, 0.6453], ["O", 0.8272, 0.6776, 0.9589], ["Ga", 0.7077, 0.4199, 0.882], ["O", 0.1841, 0.3368, 0.9612], ["O", 0.0136, 0.4938, 0.6478], ["O", 0.5844, 0.371, 0.8058], ["O", 0.2809, 0.8325, 0.75], ["O", 0.5084, 0.1818, 0.9119], ["O", 0.2928, 0.8978, 0.8517], ["Ga", 0.7068, 0.8672, 0.8737], ["O", 0.9538, 0.1353, 0.64], ["Ga", 0.6466, 0.5439, 0.785], ["Ga", 0.8343, 0.6989, 0.8429], ["Hf", 0.3804, 0.6033, 0.82], ["O", 0.7558, 0.187, 0.9113], ["O", 0.14, 0.0375, 0.746], ["O", 0.8295, 0.4843, 0.9129], ["Hf", 0.4956, 0.9183, 0.8432], ["O", 0.7429, 0.3097, 0.8589], ["O", 0.3819, 0.7804, 0.8084], ["O", 0.9727, 0.8272, 0.9154], ["O", 0.8332, 0.9815, 0.9037], ["Ga", 0.1553, 0.9904, 0.6714], ["O", 0.3241, 0.6485, 0.9608], ["O", 0.3395, 0.4575, 0.6954], ["O", 0.2155, 0.5857, 0.8574], ["O", 0.672, 0.8365, 0.9624], ["O", 0.8212, 0.0125, 0.6998], ["O", 0.1479, 0.2615, 0.7541], ["Ga", 0.6918, 0.3898, 0.7258], ["O", 0.1058, 0.145, 0.9137], ["O", 0.9752, 0.5116, 0.9604], ["O", 0.6754, 0.328, 0.9604], ["O", 0.3775, 0.4331, 0.8477], ["O", 0.8827, 0.212, 0.9598], ["O", 0.9799, 0.9938, 0.96], ["Ga", 0.9945, 0.0474, 0.8809], ["Ga", 0.8585, 0.976, 0.6635], ["Ga", 0.8565, 0.7247, 0.7271], ["O", 0.2606, 0.2029, 0.8071], ["Ga", 0.6405, 0.1868, 0.6658], ["O", 0.7003, 0.287, 0.7583], ["Ga", 0.5664, 0.2122, 0.7874], ["Ga", 0.989, 0.3103, 0.6587]]}, "definitions": "The barrier for holes is the channel's valence edge less the insulator's, and that for electrons is the insulator's conduction edge less the channel's. By our own rule, the glass's valence edge passes over one filled level for every 20 anions, which in oxides usually puts it 0.2 to 0.7 eV under the highest, and with nitrogen can put it further. Its conduction edge passes over up to as many empty levels that are spread over fewer than ten atoms.", "run_times": ["r²SCAN and HSE06 on the channel's crystal (4 atoms): 11 s on 16 vCPUs (Intel Xeon).", "melt, quench and vibrations of the glass with PET-MAD, 6 runs (114 atoms): 2,426 to 3,129 s each on 4 vCPUs (AMD EPYC).", "r²SCAN relaxation of the glass in the DFT code, 6 runs (114 atoms): 169 to 341 s each on 16 vCPUs (AMD EPYC, Intel Xeon).", "levels of the glass in the DFT code, once with HSE06 and twice with dielectric-dependent PBE0, 6 runs (114 atoms): 512 to 925 s each on 16 vCPUs (AMD EPYC, Intel Xeon).", "melt and quench of the insulator on the channel with PET-MAD, 10 runs (299 atoms): 1,456 to 3,195 s each on 16 vCPUs (AMD EPYC).", "r²SCAN relaxation of the stack in the DFT code, 10 runs (389 atoms): 411 to 1,164 s each on 16 vCPUs (AMD EPYC, Intel Xeon)."]}